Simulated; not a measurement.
{"formula": "Cr2MnSnN", "space_group": "P4/mmm", "property": "relaxed structure and formation energy", "method": {"name": "r²SCAN", "program": "dft", "known_error": "On magnetic metals in our tests, it missed measured formation enthalpies by 0.08 eV per atom and volumes by 2% on average. Its competing phases and elements may have used any of our builds. Put on one zero, their energies agreed within 0.13 meV per atom in nine of ten, but about one magnetic run in fifty ended in another state."}, "notes": ["A learned potential took the relaxation's first steps, and DFT finished it. No distortion of lower symmetry was looked for, except any that an order of spins or orbitals brings, so the crystal may be unstable against one.", "The values with spin–orbit coupling rest on a further run, with no atom moved and the spins started along c. All the others leave it out.", "The hull is built from a list of measured and predicted phases of these elements, in the same method. Most of those were relaxed by a learned potential and then loosely by DFT, which in a few left the potential's cell as it was.", "In our tests the cohesive energies of 22 transition metals missed by 0.4 eV per atom on average, and a compound carries its elements' errors in proportion.", "The states at the Fermi level are averaged over about 0.1 eV.", "Our list of phases has no other structure of this formula, so none was compared.", "r²SCAN can give a metal moments that are too large, or that the real one lacks, and can choose the wrong order.", "r²SCAN's large moments on Cr made several metals' volumes over 5% too large in our tests.", "r²SCAN puts the magnetic metals Cr, Fe and Co too low in energy beside many of their compounds, so this crystal's energy above the hull may be too high."], "structure": {"cell": {"a": 4.135, "c": 4.065}, "sites": [["Cr", "2e", 0, 0.5, 0.5], ["Mn", "1a", 0, 0, 0], ["Sn", "1c", 0.5, 0.5, 0], ["N", "1b", 0, 0, 0.5]], "relaxed_in": "r²SCAN", "before_relaxation": {"source": "a calculated one from the Alexandria database", "space_group": "P4/mmm", "cell": {"a": 3.974, "c": 3.968}, "sites": [["Cr", "2e", 0, 0.5, 0.5], ["Mn", "1a", 0, 0, 0], ["Sn", "1c", 0.5, 0.5, 0], ["N", "1b", 0, 0, 0.5]]}}, "values": {"formation_energy_eV_per_atom": -0.281, "energy_above_hull_meV_per_atom": 84, "cohesive_energy_eV_per_atom": 3.93, "band_gap_eV": 0.0, "states_at_fermi_level_per_eV_per_atom": 0.41, "unenhanced_sommerfeld_coefficient_mJ_per_K2_per_mol_of_atoms": 0.96, "density_g_per_cm3": 6.97, "volume_Å3_per_atom": 13.9, "magnetic_order": "antiferromagnetic", "kind_of_order_is_decided_in_this_method": true, "net_moment_μB_per_formula_unit": 0.0, "formation_energy_with_spin_orbit_eV_per_atom": -0.281, "band_gap_with_spin_orbit_eV": 0.0, "states_at_fermi_level_with_spin_orbit_per_eV_per_atom": 0.41, "dimensions_of_bonding": 3, "is_polar": false, "nearest_neighbours_Å": {"Mn–N": 2.03, "Cr–N": 2.07, "Cr–Sn": 2.9}, "neighbours": {"Cr": "2 N at 2.07 Å (180° apart), 4 Mn at 2.90 Å, 4 Sn at 2.90 Å and 4 Cr at 2.92 Å", "Mn": "2 N at 2.03 Å (180° apart), 8 Cr at 2.90 Å and 4 Sn at 2.92 Å", "Sn": "8 Cr at 2.90 Å and 4 Mn at 2.92 Å [cuboctahedron]", "N": "2 Mn at 2.03 Å and 4 Cr at 2.07 Å [NMn₂Cr₄ octahedron]"}, "lowest_mixture_of_other_formulas": [{"formula": "CrN", "space_group": "Fm-3m", "share_of_atoms": 0.4, "formation_energy_eV_per_atom": -0.862, "structure_is_from": "the Materials Project"}, {"formula": "Mn3Sn2", "space_group": "Pnma", "share_of_atoms": 0.333, "formation_energy_eV_per_atom": -0.062, "structure_is_from": "the Materials Project"}, {"formula": "Cr", "share_of_atoms": 0.2}, {"formula": "Sn", "share_of_atoms": 0.067}], "energy_above_that_mixture_meV_per_atom": 84}, "notes_on_the_results": {"notes": ["The formation energy is relative to antiferromagnetic bcc Cr, antiferromagnetic δ-Mn (lower in r²SCAN than its usual form), grey Sn and N₂ molecules.", "In its magnetic order, a distortion strains the crystal by up to 0.5% and shifts atoms by up to 0.10 Å, which is averaged out in the structure that is given. Before that averaging, half of Cr has 2 N at 2.04 and 2.07 Å and half has 2 N at 2.08 Å."]}, "run_times": {"relaxation_and_ground_state": ["The learned potential PET-OMat, first guess at the structure, which DFT may not use (5 atoms): 10 s on 4 vCPUs (AMD EPYC).", "r²SCAN single point, 28 runs: from 6 s (5 atoms, 588 k-points, light settings) to 50 s (10 atoms, 320 k-points, spin-polarised, light settings) on 4 vCPUs, summing to 9.1 min.", "r²SCAN single point, 3 runs (10 atoms, spin-polarised): from 7 s (6×6×6 k-mesh, light settings) to 18 s (648 k-points) on 16 vCPUs (AMD EPYC), summing to 33 s.", "r²SCAN relaxation (5 atoms, 600 k-points, spin-polarised, 8 steps): 2.8 min on 4 vCPUs (AMD EPYC).", "r²SCAN relaxation (5 atoms, 1,458 k-points, spin-polarised, 9 steps): 95 s on 16 vCPUs (AMD EPYC).", "r²SCAN single point, 4 runs (5 atoms, spin-polarised): from 16 s (588 k-points, light settings) to 49 s (1,458 k-points) on 4 vCPUs (AMD EPYC), summing to 1.7 min.", "r²SCAN relaxation, 11 runs (spin-polarised): from 12 s (10 atoms, 300 k-points, 4 steps) to 29 s (10 atoms, 300 k-points, 10 steps) on 16 vCPUs, summing to 3.4 min.", "r²SCAN relaxation, 4 runs (5 atoms, spin-polarised): from 20 s to 54 s (both of those: 588 k-points, 6 steps) on 4 vCPUs, summing to 2.7 min.", "r²SCAN single point with band energies (10 atoms, 648 k-points, bands at 258 k-points, spin-polarised): 31 s on 16 vCPUs (Intel Xeon).", "r²SCAN single point with density of states (10 atoms, 128 k-points, 1,024-point k-mesh for the density of states, spin-polarised): 19 s on 16 vCPUs (Intel Xeon).", "r²SCAN+SOC single point with density of states (10 atoms, 128 k-points, 1,024-point k-mesh for the density of states): 36 s on 16 vCPUs (AMD EPYC).", "Together these used 3.0 vCPU-hours."]}}